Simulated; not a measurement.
{"formula": "Ba6AsP2Cl3", "space_group": "C2/m", "property": "electric field gradients and quadrupole couplings", "method": {"name": "r²SCAN+rVV10", "program": "dft", "known_error": "In our tests on 74 crystals, 83 quadrupole couplings of various elements lay typically 10% from the measured ones, and within 25% four times in five, though small ones can be far off."}, "notes": ["The gradients are for atoms at rest. Vzz is the tensor's principal value of largest size. A coupling is the size of eQVzz/h, for the isotope's tabulated quadrupole moment Q (Stone, IAEA, INDC(NDS)-0833, 2021). A site's number counts its element's sites in the structure's order.", "The remaining notes are on the crystal's structure and ground state.", "The gap in r²SCAN+rVV10 is typically 20 to 30% too narrow, by our tests."], "structure": {"cell": {"a": 8.091, "b": 14.015, "c": 7.914, "beta": 109.93}, "sites": [["Ba", "4i", 0.2615, 0, 0.7714], ["Ba", "8j", 0.2448, 0.1688, 0.2279], ["As", "2a", 0, 0, 0], ["P", "4g", 0, 0.3334, 0], ["Cl", "2d", 0, 0.5, 0.5], ["Cl", "4h", 0, 0.1664, 0.5]], "relaxed_in": "r²SCAN+rVV10", "starting_structure": "a calculated one from the Alexandria database"}, "values": {"sites": {"Ba1": {"Vzz_1e21_V_per_m2": 5.1, "asymmetry": 0.01, "isotope": "137Ba", "quadrupole_coupling_size_MHz": 29.1, "highest_NQR_line_MHz": 14.5}, "Ba2": {"Vzz_1e21_V_per_m2": 5.35, "asymmetry": 0.0, "isotope": "137Ba", "quadrupole_coupling_size_MHz": 30.6, "highest_NQR_line_MHz": 15.3}, "As": {"Vzz_1e21_V_per_m2": 3.54, "asymmetry": 0.01, "isotope": "75As", "quadrupole_coupling_size_MHz": 26.6, "highest_NQR_line_MHz": 13.3}, "P": {"Vzz_1e21_V_per_m2": 1.39, "asymmetry": 0.01}, "Cl1": {"Vzz_1e21_V_per_m2": -1.51, "asymmetry": 0.24, "Vzz_axis": "at 55° to its shortest bond (to Ba)", "isotope": "35Cl", "quadrupole_coupling_size_MHz": 2.98, "highest_NQR_line_MHz": 1.51}, "Cl2": {"Vzz_1e21_V_per_m2": -1.51, "asymmetry": 0.12, "Vzz_axis": "at 53° to its shortest bond (to Ba)", "isotope": "35Cl", "quadrupole_coupling_size_MHz": 2.98, "highest_NQR_line_MHz": 1.49}}}, "ground_state": {"method": "r²SCAN+rVV10", "program": "dft", "energy_above_hull_meV_per_atom": 0, "magnetic_order": "none"}, "notes_on_the_results": {"notes": ["By Löwdin's projections, Cl1's p orbital along the axis of Vzz holds 1.83 electrons, and the two across it 1.83 each on average; Cl2's p orbital along the axis of Vzz holds 1.83 electrons, and the two across it 1.83 each on average. These counts move charge from anions to cations, so they compare only between sites with like neighbours, and to about 0.03 electron. In our tests an imbalance of under 0.2 electron followed the gradient poorly."]}, "run_times": {"this_property": ["r²SCAN+rVV10 single point with electric field gradients (12 atoms, 96 k-points): 14 s on 16 vCPUs (Intel Xeon).", "r²SCAN+rVV10 single point (12 atoms, 96 k-points): 8 s on 16 vCPUs (AMD EPYC).", "Together these used 5.9 vCPU-minutes."]}}